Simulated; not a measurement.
{"property": "adsorption energy", "adsorbate": "AlCl3", "adsorbate_name": "aluminium trichloride", "adsorbate_formula": "AlCl3", "surface": "bare Au(111)", "series": ["Adsorption of the methylaluminium chlorides on bare Au(111), changing the number of Cl", "Adsorption of compounds of Al on bare Au(111), changing the ligands", "Adsorption of AlCl3 on the close-packed faces of bare metals, changing the metal"], "definition": "The energy of the slab with one adsorbate, less those of the relaxed clean slab and the free adsorbate, so that a negative one means binding. It has no zero-point, thermal or spin–orbit term.", "method": "Plane-wave PAW DFT, with a dipole correction and Gaussian smearing of 0.2 eV, extrapolated to none. r²SCAN+rVV10 relaxed the slabs at a cutoff of 570 eV with a shifted 2×2 mesh, and their energies are single points with a shifted 4×4 mesh. rev-vdW-DF2 and vdW-DF2 each relaxed the lowest structure and its references again, with no search of its own (so a looser form may be lower in it) and with the slab scaled to its own lattice, at 510 eV (570 for vdW-DF2). The free adsorbate is in a box, at Γ with 0.01 eV of smearing. The DFT code's cutoffs are the middle of a smooth edge, and its single points have its search for lower electronic states. The slab's runs have no spin.", "slab": "The slab was cut from the bulk crystal, with 4 atomic layers. The lowest 2 are held at the bulk's places. Its cell has 64 Au, and one adsorbate on one side, which is 0.86 per nm².", "search": "The learned potential PET-MAD with D3 and another learned potential proposed poses from 208 starts and 48 further moves. DFT took a few steps in 10 trials, and went on to relax 4. The search was for the whole molecule, and didn't look for its reactions, whose products may lie much lower. Starts were put in contact, so a barrier may lie between the gas and a structure here.", "known_errors": "Against 16 measured energies of NH₃ and small organic molecules on Cu, Ag, Au and Pt, r²SCAN+rVV10 failed our check. It missed them by 0.22 eV on average (31% of their mean), always binding too strongly, and changes between like cases by 0.22 eV (42%). The other methods' errors in the energies were 11% in rev-vdW-DF2, 34% in vdW-DF2 and 55% in RPBE (4 cases). None of those adsorbates had Al or Cl. Against the RPA on its own structures, on Cu, Ru, Mo and TiN, r²SCAN+rVV10 bound molecules more strongly by 0.42 eV on average (44%, in 38 cases), and atoms and radicals by 0.45 eV (12%, in 17). rev-vdW-DF2 did so by 21% and 13%. In 70 random cases, two searches that were at least as thorough as this one differed by over 0.05 eV in five (by up to 1.2 eV, or about 50%), and in a sixth only one of them found a minimum with the molecule whole. So a lower structure is missed in a few per cent or more. In 25 cases, 1.3 to 2 times the area moved the energy by 0.02 eV on average (1%), and 0.19 at most. On ten metallic faces two more held layers moved CO's and O's energies by 0.06 eV on average (2%), and by 0.13 at most.", "notes": ["The slab lacks the real face's herringbone reconstruction.", "The energies count from a single molecule, but its vapour can be largely dimers or larger clusters, from which it would bind less strongly."], "adsorption_energy_eV": {"r²SCAN+rVV10": -1.3, "rev-vdW-DF2": -1.03, "vdW-DF2": -0.73}, "agreement": "The 3 functionals agree on the sign. They span 0.57 eV, or 44% of r²SCAN+rVV10's value.", "the_same_from_half_of_Al2Cl6_eV": {"r²SCAN+rVV10": -0.58, "rev-vdW-DF2": -0.4, "vdW-DF2": -0.24}, "log10_of_the_desorption_rate_per_s": {"about": "Only an estimate, which takes the binding energy for the barrier. Its prefactor of 1e16 per second is assumed, and could be off by two or three powers of ten. Each 0.1 eV of error in the energy is about another, and r²SCAN+rVV10 mostly binds too strongly, so the true rate is probably higher, and may lie outside the range. A reaction may come first.", "150 °C": {"r²SCAN+rVV10": 1, "range_over_the_functionals": [1, 7]}, "300 °C": {"r²SCAN+rVV10": 5, "range_over_the_functionals": [5, 10]}}, "in_r²SCAN+rVV10": {"geometry": {"about": "A bond here is a distance within 0.4 Å of the sum of two covalent radii, or 0.3 Å with H.", "binding": "Its Al is bonded to 1 Au of the surface.", "bonds_to_the_surface": {"adsorbate Al (which had bonds to 3 Cl) to surface Au": {"ang": [2.5], "bond_index_ICOBI": [0.44]}}, "height_of_its_lowest_Al_over_the_outermost_Au_ang": 2.44, "its_most_changed_bonds_free_and_adsorbed_ang": {"Al–Cl": [[2.066, 2.139], [2.066, 2.139], [2.066, 2.134]]}, "angles_free_and_adsorbed_deg": {"at its bonded Al": [[120.0, 120.0, 120.0], [113.4, 113.7, 113.7]]}, "largest_move_in_the_slab_but_for_H_ang": {"Au": 0.06}, "shortest_distance_to_its_periodic_images_ang": 8.67}, "parts_of_the_energy_eV": {"straining_the_slab": 0.02, "straining_the_adsorbate": 0.58, "joining_the_two_in_those_shapes": -1.9}, "rVV10's_term_within_the_whole_eV": -0.49, "bader_charges_e": {"net_on_the_adsorbate's_atoms": 0.08, "at_its_closest_bonds_before_and_after": {"adsorbate Al (which had bonds to 3 Cl)": [2.44, 2.42], "surface Au": [-0.03, -0.45]}}, "dipole_of_the_free_adsorbate_debye": 0.0, "work_function_clean_and_covered_eV": [5.26, 5.83], "d_band_centre_of_the_clean_site_from_the_fermi_level_eV": {"Au": -3.66}, "vibrations": {"about": "Harmonic and unscaled. The slab is fixed. Modes against the surface are rough, and those under 100 cm⁻¹ aren't listed.", "free_per_cm": [626, 624, 385, 200, 146, 145], "adsorbed_per_cm": [506, 502, 363, 243, 133, 132, 111], "change_of_zero_point_energy_on_adsorption_eV": 0.0}, "other_relaxed_structures": [{"binding": "Its Al is bonded to 1 Au of the surface.", "closest_bonds": ["adsorbate Al (which had bonds to 3 Cl) to surface Au, 2.51 Å"], "energy_from_the_same_zero_eV": -1.27}], "structure": {"about": "In Å, from the slab's nearest atom, with z along the outward normal.", "cell_ang": [[11.597, 0.0, 0.0], [-5.799, 10.044, 0.0], [0.0, 0.0, 28.0]], "adsorbate": ["Al -0.05 0.01 2.50", "Cl 2.00 0.02 3.08", "Cl -1.11 1.79 3.04", "Cl -1.08 -1.79 3.03"], "nearest_atoms_of_the_slab": ["Au 0.00 0.00 0.00", "Au -1.47 -2.52 0.08", "Au -1.47 2.53 0.07", "Au 2.91 0.01 0.07", "Au -2.93 0.01 0.04", "Au 1.46 2.53 0.05", "Au 1.45 -2.53 0.04", "Au -4.37 2.52 0.06", "Au -4.37 -2.51 0.06", "Au 0.00 -5.03 0.06"]}}, "as_the_other_functionals_relaxed_it": {"rev-vdW-DF2": {"lattice_longer_by_percent": 0.8, "bond_from_its_Al_to_Au_ang": 2.52}, "vdW-DF2": {"lattice_longer_by_percent": 6.2, "bond_from_its_Al_to_Au_ang": 2.63}}, "orbital_levels_from_the_vacuum_eV": {"about": "An empty level within 1.2 eV of the vacuum is left out.", "r²SCAN+rVV10": {"free_adsorbate": {"highest_filled": -8.32, "lowest_empty": -1.8}}}, "runs_below": "They are those on the slab with its adsorbate, and any that ran out of memory. The references' had like inputs, and are left out with their warnings. The first steps were stopped after six on purpose, which the DFT code can call a failure.", "run_times": ["relaxations with a learned potential, and not DFT (68 atoms): 17 s on one shared H100.", "search for poses with the learned potential PET-MAD-S 1.6.0 and D3 (68 atoms): 497 s on 16 vCPUs (AMD EPYC).", "r²SCAN+rVV10 first steps from several poses in the DFT code, 3 runs (68 atoms): 508 to 948 s each on 8 vCPUs (AMD EPYC).", "r²SCAN+rVV10 relaxation, 2 runs (68 atoms): 131 to 516 s each on 8 vCPUs (AMD EPYC).", "r²SCAN+rVV10 forces at displaced structures, for vibrations, in the DFT code (68 atoms): 3,597 s on 8 vCPUs (AMD EPYC).", "r²SCAN+rVV10 single point, 3 runs (68 atoms): 310 to 760 s each on 16 vCPUs (AMD EPYC).", "rev-vdW-DF2 relaxation (68 atoms): 131 s on 8 vCPUs (AMD EPYC).", "rev-vdW-DF2 single point (68 atoms): 112 s on 16 vCPUs (AMD EPYC).", "vdW-DF2 relaxation (68 atoms): 757 s on 8 vCPUs (AMD EPYC).", "vdW-DF2 single point (68 atoms): 122 s on 16 vCPUs (AMD EPYC)."]}